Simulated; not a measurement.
{"formula": "Ti4Co5Cu", "space_group": "P4/mmm", "property": "relaxed structure and formation energy", "method": {"name": "r²SCAN", "program": "dft", "known_error": "On magnetic metals in our tests, it missed measured formation enthalpies by 0.08 eV per atom and volumes by 2% on average. Its competing phases and elements may have used any of our builds. Put on one zero, their energies agreed within 0.13 meV per atom in nine of ten, but about one magnetic run in fifty ended in another state."}, "notes": ["A learned potential took the relaxation's first steps, and DFT finished it. No distortion of lower symmetry was looked for, except any that an order of spins or orbitals brings, so the crystal may be unstable against one.", "The hull is built from a list of measured and predicted phases of these elements, in the same method. Most of those were relaxed by a learned potential and then loosely by DFT, which in a few left the potential's cell as it was.", "In our tests the cohesive energies of 22 transition metals missed by 0.4 eV per atom on average, and a compound carries its elements' errors in proportion.", "The states at the Fermi level are averaged over about 0.1 eV.", "A label such as Ti1 counts that element's sites, in the structure's order.", "The formation energy is relative to ω-Ti (lower in r²SCAN than its usual form), ferromagnetic fcc Co (lower in r²SCAN than its usual form) and fcc Cu.", "Our list of phases has no other structure of this formula, so none was compared.", "r²SCAN puts the magnetic metals Cr, Fe and Co too low in energy beside many of their compounds, so one that has been made can seem unstable, most of all where that element is among its competing phases. In our tests, the formation energies of CoSb, Co₂P, Zr₂Co, HfCo₂, FeGe, FeSi and Cr₃Si lay about 0.1 to 0.2 eV per atom above measured ones, but those of Pt's alloys with Cr or Fe (CrPt₃, FePt, FePt₃ and Fe₃Pt) lay about as far below.", "r²SCAN can give a metal moments that are too large, or that the real one lacks, and can choose the wrong order."], "caution": "Some of these results are doubtful; see the notes after them.", "values": {"formation_energy_eV_per_atom": -0.302, "energy_above_hull_meV_per_atom": 24, "cohesive_energy_eV_per_atom": 4.93, "band_gap_eV": 0.0, "states_at_fermi_level_per_eV_per_atom": 0.35, "unenhanced_sommerfeld_coefficient_mJ_per_K2_per_mol_of_atoms": 0.81, "density_g_per_cm3": 7.1, "volume_Å3_per_atom": 12.86, "magnetic_order": "antiferromagnetic", "kind_of_order_is_decided_in_this_method": false, "net_moment_μB_per_formula_unit": 0.0, "dimensions_of_bonding": 3, "is_polar": false, "nearest_neighbours_Å": {"Co–Cu": 2.5, "Ti–Co": 2.51}, "neighbours": {"Ti1": "8 Co (4 at 2.57 and 4 at 2.59 Å) and 6 Ti (4 at 2.99 and 2 at 3.01 Å)", "Ti2": "8 Co (4 at 2.51 and 4 at 2.61 Å), 1 Cu at 2.68 Å and 5 Ti (4 at 2.99 and 1 at 3.01 Å)", "Co1": "8 Ti at 2.59 Å and 6 Co (2 at 2.97 and 4 at 2.99 Å)", "Co2": "8 Ti (4 at 2.57 and 4 at 2.61 Å) and 6 Co (1 at 2.88, 1 at 2.97 and 4 at 2.99 Å)", "Co3": "4 Cu at 2.50 Å, 4 Ti at 2.51 Å and 2 Co at 2.67 and 2.88 Å", "Cu": "8 Co at 2.50 Å and 2 Ti at 2.68 Å"}, "shortest_distances_of_other_pairs_Å": {"Cu–Cu": 2.99}, "lowest_mixture_of_other_formulas": [{"formula": "TiCo", "space_group": "Pm-3m", "share_of_atoms": 0.8, "formation_energy_eV_per_atom": -0.408, "structure_is_from": "the Materials Project"}, {"formula": "Co", "share_of_atoms": 0.1}, {"formula": "Cu", "share_of_atoms": 0.1}], "energy_above_that_mixture_meV_per_atom": 24}, "structure": {"cell": {"a": 2.991, "c": 14.378}, "sites": [["Ti", "2g", 0, 0, 0.1045], ["Ti", "2g", 0, 0, 0.3136], ["Co", "1c", 0.5, 0.5, 0], ["Co", "2h", 0.5, 0.5, 0.2067], ["Co", "2h", 0.5, 0.5, 0.4073], ["Cu", "1b", 0, 0, 0.5]], "relaxed_in": "r²SCAN", "before_relaxation": {"source": "a calculated one from the Alexandria database", "space_group": "P4/mmm", "cell": {"a": 3.009, "c": 14.032}, "sites": [["Ti", "2g", 0, 0, 0.1039], ["Ti", "2g", 0, 0, 0.3135], ["Co", "1c", 0.5, 0.5, 0], ["Co", "2h", 0.5, 0.5, 0.2035], ["Co", "2h", 0.5, 0.5, 0.4016], ["Cu", "1b", 0, 0, 0.5]]}}, "notes_on_the_results": {"notes": ["The magnetic order is undecided, since the lowest states are too close to rank with confidence."]}, "run_times": {"relaxation_and_ground_state": ["The learned potential PET-OMat, first guess at the structure, which DFT may not use (10 atoms): 9 s on 4 vCPUs (Intel Xeon).", "r²SCAN single point, 2 runs (10 atoms, spin-polarised): 49 s (64 k-points) and 91 s (288 k-points, light settings) on 4 vCPUs (Intel Xeon).", "r²SCAN single point, 2 runs (20 atoms, 144 k-points, spin-polarised, light settings): 1.7 to 2.0 min each on 16 vCPUs (AMD EPYC).", "r²SCAN relaxation, 7 runs (spin-polarised): from 8 s (10 atoms, 324 k-points, 5 steps) to 52 s (20 atoms, 162 k-points, 6 steps) on 16 vCPUs, summing to 2.7 min.", "r²SCAN single point, 14 runs (10 atoms): from 20 s (288 k-points, light settings) to 1.7 min (676 k-points, spin-polarised) on 4 vCPUs (Intel Xeon), summing to 12 min.", "r²SCAN single point, 21 runs (20 atoms, spin-polarised): from 9 s (144 k-points, light settings) to 31 s (338 k-points) on 16 vCPUs, summing to 6.6 min.", "r²SCAN single point with band energies (20 atoms, 338 k-points, bands at 126 k-points, spin-polarised): 49 s on 16 vCPUs (AMD EPYC).", "Together these used 4.7 vCPU-hours."]}}